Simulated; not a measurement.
{"formula": "Bi2Se3", "space_group": "R-3m", "property": "a dopant's or impurity's charge states, levels and formation energy", "of": {"defect": "V on Bi's site"}, "series": ["Guests on Bi's site in Bi2Se3 (R-3m)", "V on Bi's site in different crystals"], "results": {"r²SCAN+rVV10": {"method": {"name": "r²SCAN+rVV10 supercell at one k-point, searched from several starting structures in PBEsol, corrected for its size, and set against HSE06's band edges, with the energies of the states that are stable or nearly so from a larger supercell of 95 atoms at four k-points", "program": "VASP 6.6.1 for the supercells and the alignment of the band edges, and our DFT code for the host's permittivities, gap in HSE06 and competing phases, with our own scripts for the search, the relaxations and the size correction", "known_error": "As it's run here, against 45 measured levels of 3d metals on a site (19 in Si or Ge), this method was 0.21 eV off on average, or 17% of the gap (101% at worst), and mostly too high, where guessing mid-gap is 24% off. Any that it didn't find in the gap (8) count as at its edge. That missed our pass mark, since it often mistook the change from one guest to another. As it's run here, 30 levels of 3d metals were 0.19 eV from measured ones on average, or 22% of their mean depth, and mostly too high. Any that it didn't find in the gap (1) count as at its edge. For impurities of all sorts it missed our pass mark in Ge, since it lacked over a fifth of the levels and it often mistook the change from one guest to another: 29 levels were 24% of the gap off on average, and mostly too high. The tests of the method as it's run here weren't blind: the calculation, and our rules for which values count, were refined after results on those cases had been seen, though nothing was fitted to them. With earlier builds and no larger supercell, a blind test passed our mark on 28 levels of Ti to Cu, nearly all in tetrahedral semiconductors, whose depths were 0.18 eV from measured ones on average (21% of the mean depth), though both in gaps of over 3.5 eV were 0.8 eV too high. Formation energies were checked only for 8 interstitial 3d metals in Si, and were 0.43 eV (16%) from measured ones on average, and mostly too low.", "formation_energies": "They are VASP's, all lowered by 0.06 eV, which is our DFT code's difference from it on single points at a charge of 0, each with its own elements. That is because VASP's PAW files here are lighter."}, "values": {"host_band_gap_in_HSE06_eV": 0.81, "stable_charges": [1, 0, -1], "transition_levels": [{"charges": "+1/0", "above_valence_band_eV": 0.1, "below_conduction_band_eV": 0.71}, {"charges": "0/-1", "above_valence_band_eV": 0.62, "below_conduction_band_eV": 0.19}], "formation_energy_with_fermi_level_at_valence_band_top_eV": {"+2": 0.71, "+1": 0.62, "0": 0.72, "-1": 1.34}, "formation_energy_with_fermi_level_in_mid_gap_eV": 0.72, "growth_for_these_energies": {"favours_the_defect": "most", "chemical_potentials_from_elements_at_0_K_eV": {"V": -1.99, "Bi": -0.54}, "in_equilibrium_with": ["solid V₅Se₈ from the Materials Project", "solid V₃Se₄ from the Materials Project"]}, "unpaired_electrons": {"+1": 1, "0": 2, "-1": 3}, "capture_of_a_carrier": {"check_of_the_relaxation_energy": {"method": "r²SCAN+rVV10 in VASP, on its own structures, corrected for each cell's size", "in_the_first_supercell_at_one_k_point_eV": 0.22, "in_95_atoms_with_four_k_points_eV": 0.19}, "charge_before": -1, "captures": "hole", "zero_phonon_line_eV": 0.62, "relaxation_energy_eV": 0.22, "mean_phonon_energy_meV": 17, "huang_rhys_factor": 12.9, "classical_barrier_to_nonradiative_capture_eV": 0.18, "emission_peak_if_radiative_eV": 0.4, "emission_width_at_300_K_eV": 0.26}}, "bader_charges": {"method": "Bader's partition of r²SCAN+rVV10's density in our DFT code, on VASP's structures and spins, in units of e. They are usually much smaller than formal charges.", "by_the_cell's_charge": {"+1": {"guest": 1.47, "atom_that_it_replaces": 1.11, "nearest_neighbours": [{"element": "Se", "count": 6, "mean_charge": -0.79, "in_the_perfect_crystal": -0.78}]}, "0": {"guest": 1.42, "atom_that_it_replaces": 1.11, "nearest_neighbours": [{"element": "Se", "count": 6, "mean_charge": -0.83, "in_the_perfect_crystal": -0.78}]}, "−1": {"guest": 1.22, "atom_that_it_replaces": 1.11, "nearest_neighbours": [{"element": "Se", "count": 6, "mean_charge": -0.86, "in_the_perfect_crystal": -0.78}]}}}, "second_code": {"method": "Our DFT code repeated the stable states in r²SCAN+rVV10 as single points on VASP's structures and spins, with its own PAW files and its own energies of the elements. It then searched each for a lower electronic state, with the spin free and the atoms held. The structures, the band edges, any change in a larger supercell and any hydrogen-like estimate are taken from the first calculation, so those aren't checked.", "levels_above_valence_band": {"(+1/0)": {"VASP_eV": 0.1, "dft_eV": 0.09, "difference_as_percent_of_the_gap": -1.2}, "(0/−1)": {"VASP_eV": 0.62, "dft_eV": 0.62, "difference_as_percent_of_the_gap": 0.1}}, "formation_energy_from_the_elements_in_mid_gap": {"VASP_eV": -0.67, "dft_eV": -0.73, "difference_as_percent": -8.5}, "search_by_charge": {"+1": "It found no state more than 0.05 eV lower.", "0": "It found no state more than 0.05 eV lower.", "−1": "It found no state more than 0.05 eV lower."}}}, "HSE06": {"method": {"name": "HSE06 supercell at one k-point, with the atoms relaxed from where r²SCAN+rVV10 left them after a search in PBEsol, and corrected for its size, with r²SCAN+rVV10's changes of energy in a larger supercell of 95 atoms at four k-points", "program": "Our DFT code, after the semilocal runs in VASP 6.6.1, with our own scripts for the search, the relaxations and the size correction", "known_error": "As it's run here, against 45 measured levels of 3d metals on a site (19 in Si or Ge), this method was 0.18 eV off on average, or 16% of the gap (101% at worst), where guessing mid-gap is 24% off. Any that it didn't find in the gap (7) count as at its edge. That missed our pass mark, since it often mistook the change from one guest to another. As it's run here, 30 levels of 3d metals were 0.18 eV from measured ones on average, or 21% of their mean depth. Any that it didn't find in the gap (5) count as at its edge. For impurities of all sorts it missed our pass mark in Ge, since it lacked over a fifth of the levels and it often mistook the change from one guest to another: 30 levels were 24% of the gap off on average, and mostly too high. The tests of the method as it's run here weren't blind: the calculation, and our rules for which values count, were refined after results on those cases had been seen, though nothing was fitted to them."}, "values": {"host_band_gap_eV": 0.84, "stable_charges": [0, -1], "transition_levels": [{"charges": "0/-1", "above_valence_band_eV": 0.55, "below_conduction_band_eV": 0.29}], "capture_of_a_carrier": {"check_of_the_relaxation_energy": {"method": "r²SCAN+rVV10 in VASP, on its own structures, corrected for each cell's size", "in_the_first_supercell_at_one_k_point_eV": 0.22, "in_95_atoms_with_four_k_points_eV": 0.19}, "charge_before": -1, "captures": "hole", "zero_phonon_line_eV": 0.55, "relaxation_energy_eV": 0.29, "mean_phonon_energy_meV": 18, "huang_rhys_factor": 16.3, "classical_barrier_to_nonradiative_capture_eV": 0.06, "emission_peak_if_radiative_eV": null, "emission_width_at_300_K_eV": null}}}, "DD-RSH-CAM": {"method": {"name": "DD-RSH-CAM supercell at one k-point, with the atoms relaxed from where r²SCAN+rVV10 left them after a search in PBEsol, and corrected for its size, with r²SCAN+rVV10's changes of energy in a larger supercell of 95 atoms at four k-points", "program": "Our DFT code, after the semilocal runs in VASP 6.6.1, with our own scripts for the search, the relaxations and the size correction", "known_error": "As it's run here, against 42 measured levels of 3d metals on a site (19 in Si or Ge), this method was 0.23 eV off on average, or 19% of the gap (89% at worst), where guessing mid-gap is 24% off. Any that it didn't find in the gap (7) count as at its edge. That missed our pass mark, since it often mistook the change from one guest to another. It gave no value for 3 more. As it's run here, 27 levels of 3d metals were 0.44 eV from measured ones on average, or 51% of their mean depth. We count that as a miss. Any that it didn't find in the gap (7) count as at its edge. It gave no value for 3 more, which may be the harder ones. For impurities of all sorts it missed our pass mark in Ge, since it lacked over a fifth of the levels and it often mistook the change from one guest to another: 30 levels were 23% of the gap off on average, and mostly too high. The tests of the method as it's run here weren't blind: the calculation, and our rules for which values count, were refined after results on those cases had been seen, though nothing was fitted to them."}, "values": {"host_band_gap_eV": 0.75, "stable_charges": [0, -1], "transition_levels": [{"charges": "0/-1", "above_valence_band_eV": 0.28, "below_conduction_band_eV": 0.46}], "capture_of_a_carrier": {"check_of_the_relaxation_energy": {"method": "r²SCAN+rVV10 in VASP, on its own structures, corrected for each cell's size", "in_the_first_supercell_at_one_k_point_eV": 0.23, "in_95_atoms_with_four_k_points_eV": 0.2}, "charge_before": 0, "captures": "electron", "zero_phonon_line_eV": 0.46, "relaxation_energy_eV": 0.32, "mean_phonon_energy_meV": 18, "huang_rhys_factor": 18.1, "classical_barrier_to_nonradiative_capture_eV": 0.02, "emission_peak_if_radiative_eV": null, "emission_width_at_300_K_eV": null}}}}, "agreement": "The functionals r²SCAN+rVV10, HSE06 and DD-RSH-CAM agree that this defect can turn negative (an acceptor level), but not on whether it can also turn positive (a donor level): in r²SCAN+rVV10 it is stable at a charge of +1, 0 and −1; in HSE06 and DD-RSH-CAM at 0 and −1. A level counts here however deep it is, and needn't dope the crystal. The one level that can be compared is (0/−1): r²SCAN+rVV10, HSE06 and DD-RSH-CAM put it 77%, 65% and 37% of the way up their gaps, and differ by 40% of the gap. These results aren't independent: the hybrids start from r²SCAN+rVV10's structures and spins, or from each other's, and try no other charge, and r²SCAN+rVV10 takes HSE06's band edges.", "formation_energy_from_the_elements_in_mid_gap": {"about": "The guest comes from its element at 0 K, and any atom that it replaces returns to its own, so no compound limits their chemical potentials. The Fermi level is in the middle of HSE06's gap, and each method has its own lowest charge there. The elements have r²SCAN's structures and magnetic orders in each method, but for weak moments and moves worth under 0.05 eV, and any change that r²SCAN found in a larger supercell is added in each. Unless it's noted otherwise, the r²SCAN and rev-vdW-DF2 values are VASP's, shifted by our DFT code's difference from it on single points in r²SCAN. The HSE06 value comes from the same code and supercells as its levels, with no dispersion forces. The rev-vdW-DF2 value comes from single points in VASP on r²SCAN's structures and spins, at each charge within 0.5 eV of the lowest in r²SCAN. HSE06's and rev-vdW-DF2's formation energies haven't been checked against measurements. The charge in mid-gap is 0 in r²SCAN+rVV10, 0 in HSE06, +1 in rev-vdW-DF2. HSE06's value rests on elemental V, and a hybrid is poorly suited to a metal with partly filled d bands.", "r²SCAN+rVV10": {"program": "VASP, shifted towards our DFT code", "charge": 0, "energy_eV": -0.73}, "HSE06": {"program": "our DFT code", "charge": 0, "energy_eV": -1.62, "by_charge_with_fermi_level_at_valence_band_top_eV": {"0": -1.62, "−1": -1.07}}, "rev-vdW-DF2": {"program": "VASP, shifted towards our DFT code", "charge": 1, "energy_eV": -0.11}, "agreement": {"on_the_sign": "they agree", "spread_eV": 1.51, "spread_as_percent_of_the_mean_size": 184}}, "explaining_quantities": {"about": "These are for the first supercell, and the charges that came out stable, except those whose energy is only an estimate. Each functional relaxes from the last one's structure, and stops once it's predicted to gain under 8 meV more (16 in r²SCAN, after its first step), so distances may be a few hundredths of an Å off its own minimum, or still the last one's. One k-point can split bonds that should be equal, by as much as 6% for a soft centre in a narrow gap, and so a splitting of that size doesn't show a real distortion. A guest's move off its site may be false too. Orbitals are Kohn–Sham ones at the supercell's one k-point, which misses the band edges, and count from that functional's own valence-band top with no correction for the cell's charge, so they aren't transition levels. The nearest atoms needn't all be bonded.", "host_band_edges_on_r²SCAN+rVV10's_structure_with_the_mean_potentials_aligned": {"r²SCAN+rVV10": {"valence_band_top_eV": 0.0, "conduction_band_bottom_eV": 0.59}, "HSE06": {"valence_band_top_eV": -0.17, "conduction_band_bottom_eV": 0.64}}, "host_static_permittivity_in_r²SCAN_principal_values": [14.5, 81.7, 81.7], "r²SCAN+rVV10": {"moments_and_shares": "within VASP's atomic spheres", "nearest_atoms_of_the_replaced_atom_Å": {"Se": [2.84, 2.85, 2.86, 3.07, 3.07, 3.07]}, "by_charge": {"+1": {"nearest_atoms_Å": {"Se": [2.49, 2.52, 2.53, 2.67, 2.7, 2.72]}, "guest_off_its_site_Å": 0.18, "largest_move_of_a_host_atom_Å": 0.45, "the_cell's_moment_μB": 1, "moment_on_the_guest_μB": 1.51, "highest_filled_orbital": {"eV": -0.22, "percent_on_the_guest": 48}, "lowest_empty_orbital": {"eV": 0.21, "percent_on_the_guest": 61}}, "0": {"nearest_atoms_Å": {"Se": [2.59, 2.59, 2.62, 2.68, 2.68, 2.7]}, "guest_off_its_site_Å": 0.28, "largest_move_of_a_host_atom_Å": 0.41, "the_cell's_moment_μB": 2, "moment_on_the_guest_μB": 1.96, "highest_filled_orbital": {"eV": -0.05, "percent_on_the_guest": 47}, "lowest_empty_orbital": {"eV": 0.59, "percent_on_the_guest": 77}}, "-1": {"nearest_atoms_Å": {"Se": [2.67, 2.67, 2.68, 2.78, 2.78, 2.79]}, "guest_off_its_site_Å": 0.24, "largest_move_of_a_host_atom_Å": 0.32, "the_cell's_moment_μB": 3, "moment_on_the_guest_μB": 2.56, "highest_filled_orbital": {"eV": 0.52, "percent_on_the_guest": 79}, "lowest_empty_orbital": {"eV": 1.12, "percent_on_the_guest": 3}}}}, "HSE06": {"moments_and_shares": "Hirshfeld's and Voronoi's, in our DFT code", "nearest_atoms_of_the_replaced_atom_Å": {"Se": [2.84, 2.84, 2.85, 3.06, 3.06, 3.07]}, "by_charge": {"0": {"nearest_atoms_Å": {"Se": [2.6, 2.6, 2.62, 2.66, 2.66, 2.68]}, "guest_off_its_site_Å": 0.29, "largest_move_of_a_host_atom_Å": 0.4, "the_cell's_moment_μB": 2, "moment_on_the_guest_μB": 1.99, "highest_filled_orbital": {"eV": -0.24, "percent_on_the_guest": 5}, "lowest_empty_orbital": {"eV": 1.35, "percent_on_the_guest": 21}}, "-1": {"nearest_atoms_Å": {"Se": [2.68, 2.69, 2.69, 2.77, 2.78, 2.78]}, "guest_off_its_site_Å": 0.25, "largest_move_of_a_host_atom_Å": 0.3, "the_cell's_moment_μB": 3, "moment_on_the_guest_μB": 2.75, "highest_filled_orbital": {"eV": 0.0, "percent_on_the_guest": 41}, "lowest_empty_orbital": {"eV": 1.4, "percent_on_the_guest": 1}}}}, "DD-RSH-CAM": {"moments_and_shares": "Hirshfeld's and Voronoi's, in our DFT code", "nearest_atoms_of_the_replaced_atom_Å": {"Se": [2.84, 2.84, 2.85, 3.07, 3.07, 3.07]}, "by_charge": {"0": {"nearest_atoms_Å": {"Se": [2.62, 2.62, 2.63, 2.67, 2.67, 2.69]}, "guest_off_its_site_Å": 0.29, "largest_move_of_a_host_atom_Å": 0.39, "the_cell's_moment_μB": 2, "moment_on_the_guest_μB": 2.01, "highest_filled_orbital": {"eV": -0.32, "percent_on_the_guest": 1}, "lowest_empty_orbital": {"eV": 1.28, "percent_on_the_guest": 4}}, "-1": {"nearest_atoms_Å": {"Se": [2.71, 2.71, 2.72, 2.79, 2.8, 2.8]}, "guest_off_its_site_Å": 0.24, "largest_move_of_a_host_atom_Å": 0.28, "the_cell's_moment_μB": 3, "moment_on_the_guest_μB": 2.8, "highest_filled_orbital": {"eV": -0.27, "percent_on_the_guest": 7}, "lowest_empty_orbital": {"eV": 1.31, "percent_on_the_guest": 1}}}}}, "structure": {"host": {"relaxed_in": "r²SCAN+rVV10", "relaxed_by": "our DFT code", "cell": {"a": 4.145, "c": 29.28}, "sites": [["Bi", "6c", 0, 0, 0.3994], ["Se", "3a", 0, 0, 0], ["Se", "6c", 0, 0, 0.2143]], "starting_structure": "a measured one from the Crystallography Open Database"}, "defect_in_r²SCAN+rVV10": {"supercell_vectors_Å": [[-10.362, 3.589, 0.0], [-4.145, -4.786, -9.76], [-6.217, -5.982, 9.76]], "the_16_nearest_atoms_from_the_guest_by_charge_Å": {"+1": [["Se", -1.74, -1.01, 1.46], ["Se", 1.77, -1.02, 1.47], ["Se", 0.01, 2.06, 1.47], ["Se", -1.84, 1.07, -1.61], ["Se", 1.87, 1.08, -1.62], ["Se", 0.02, -2.17, -1.63], ["Bi", -2.06, 3.54, 0.18], ["Bi", -2.03, -3.56, 0.17], ["Bi", 4.1, 0.02, 0.17], ["Bi", 2.05, -3.56, 0.17], ["Bi", 2.08, 3.54, 0.17], ["Bi", -4.12, 0.02, 0.16], ["Bi", 2.06, -1.21, -3.67], ["Bi", 0.02, 2.39, -3.68], ["Bi", -2.07, -1.21, -3.68], ["Se", 0.02, -4.77, 1.74]], "0": [["Se", -1.77, -1.01, 1.6], ["Se", 1.78, -1.02, 1.59], ["Se", 0.0, 2.08, 1.6], ["Se", -1.89, 1.1, -1.55], ["Se", 1.89, 1.1, -1.55], ["Se", 0.01, -2.2, -1.57], ["Bi", -2.04, -3.52, 0.29], ["Bi", 2.04, 3.52, 0.29], ["Bi", 2.05, -3.52, 0.28], ["Bi", -2.05, 3.52, 0.29], ["Bi", 4.09, -0.01, 0.28], ["Bi", -4.09, 0.0, 0.29], ["Bi", 2.06, -1.2, -3.57], ["Bi", -2.08, -1.2, -3.58], ["Bi", 0.01, 2.4, -3.6], ["Se", -0.02, 4.79, -1.65]], "-1": [["Se", -1.85, -1.07, 1.59], ["Se", 1.86, -1.08, 1.58], ["Se", -0.01, 2.15, 1.59], ["Se", 1.95, 1.13, -1.63], ["Se", -1.95, 1.13, -1.63], ["Se", 0.0, -2.26, -1.63], ["Bi", 2.02, 3.51, 0.25], ["Bi", -2.04, 3.51, 0.25], ["Bi", -2.04, -3.52, 0.26], ["Bi", -4.07, -0.02, 0.26], ["Bi", 4.08, -0.04, 0.25], ["Bi", 2.06, -3.53, 0.25], ["Bi", 2.06, -1.21, -3.59], ["Bi", -2.07, -1.2, -3.61], ["Bi", 0.0, 2.39, -3.63], ["Se", 4.14, -2.39, -1.71]]}}}, "notes": {"on all the methods": ["Charges from +2 to −2 were calculated, in a supercell of 50 atoms whose images lie 11.0 Å apart. There, at one mean-value k-point, away from Γ, VASP relaxed 54 defect structures with PBEsol, and then, with r²SCAN+rVV10, the best at each charge that the defect held. A relaxation stops, often at its first step in the second functional, once it is predicted to gain under 4 meV more in the first or 8 meV in the second (16 after its first step), and that gain is counted. One that runs out of steps may have up to 50 meV left. The size correction (after Kumagai and Oba) uses a static permittivity of 15 to 82 by axis. Of the structures in PBEsol, 24 began from random distortions, at charges of +2, +1, 0 and −1. Where PBEsol left other forms near the best there, the lowest few were relaxed in r²SCAN+rVV10 too. That stage found no clearly lower state that is counted.", "Only the nearest neighbours are listed, so longer bonds may be left out.", "Every value leaves out spin–orbit coupling, which in r²SCAN+rVV10 narrows the host's gap by 0.55 eV (91%).", "The host was relaxed with its symmetry kept. On a coarser k-mesh that both codes took, VASP's gap with the supercell's PAW files differs from our DFT code's in HSE06 by +0.001 eV (+0.1%), and in DD-RSH-CAM by +0.022 eV (+3.0%).", "DD-RSH-CAM's share of exact exchange comes from the electronic permittivity in r²SCAN, and wasn't made self-consistent. Fitted to the screening in the random-phase approximation on r²SCAN's bands, its inverse range is 1.19 Å⁻¹.", "Spin–orbit coupling closes the host's gap in r²SCAN, or nearly does, and may invert its bands, so that gap's change may understate how far the edges move.", "The search can still miss a lower structure. In 91 settled defects of a random sample, twelve further random starting structures at each charge that they held lowered the least energy at some Fermi level by over 0.1 eV in 11, in r²SCAN's first supercell. The median of those falls was 0.4 eV (17% of the gap), and the largest 1.9 eV. Counting unstable charges too, 27 of 424 states fell by over 0.1 eV. This record's values include no such further random structures.", "To scale any error here, 0.1 eV is 12% of this crystal's gap in HSE06. The tests and other runs of ours that the methods' notes cite mostly used earlier builds of the programs."], "on r²SCAN+rVV10": ["Aligned by the mean electrostatic potential, HSE06's valence-band top lies 0.17 eV below r²SCAN+rVV10's, and its conduction-band bottom 0.05 eV above r²SCAN+rVV10's, whose gap is 0.59 eV with the supercell's settings. Unless it is said below, a deep level stays put while those edges move, so its depth changes by that edge's shift.", "With r²SCAN+rVV10, VASP also relaxed the states that are stable or nearly so in a larger supercell, of 95 atoms whose images lie 14.3 Å apart, and corrected them likewise. That changed their energies by +0.33 eV at +2, +0.22 eV at +1, +0.14 eV at 0 and +0.09 eV at −1. In that cell they and the perfect crystal were last relaxed with four k-points in place of one, which by itself changed their energies by up to 0.24 eV. The results include those changes, while the structures and the relaxation that follows a capture are the first cell's. Any other charge takes the change of the nearest one that was repeated. Counting from the valence-band top, the first cell alone gave (+2/+1) at 0.02 eV; (+1/0) at 0.18 eV; (0/−1) at 0.66 eV. A still larger cell might move the formation energy by up to as much again, either way.", "At a charge of +1, with one unpaired electron and 72% of the atoms' spin on one V, it has 6 Se at 2.49 to 2.72 Å, where Bi had 6 Se at 2.85 to 3.08 Å. At a charge of 0, with two unpaired electrons and 86% of the atoms' spin on one V, it has 6 Se at 2.59 to 2.70 Å, where Bi had 6 Se at 2.85 to 3.08 Å, and lies 0.3 Å off the site. At a charge of −1, with three unpaired electrons and 89% of the atoms' spin on one V, it has 6 Se at 2.67 to 2.79 Å, where Bi had 6 Se at 2.85 to 3.08 Å.", "At a charge of −1 the defect can capture a hole from the valence-band top, which frees 0.62 eV. The atoms then move, by 2.4 amu^½ Å in mass-weighted distance, and give 0.22 eV to phonons, so the emission peaks at 0.40 eV. Of that relaxation, 0.08 eV is the correction for the cell's size, mostly for the ions' polarisation beyond it. The motion and its forces are only those within the cell. By the forces that set off that motion, the phonons' mean energy is 17 meV, and so the Huang–Rhys factor is 13. That makes the band 0.15 eV wide at half its height in the cold, and 0.26 eV at 300 K. The two states' parabolas cross 0.18 eV up, which is the classical barrier to capture without light. Any error in HSE06's gap passes into these energies. Stiff modes rule the phonons' mean energy, so the Huang–Rhys factor is a lower bound. This isn't the light of a transition within V's own d or f shells, which wasn't calculated. In our tests of an earlier version of this method in GaN, emission peaks were 0.15 to 0.9 eV too low, or 4 to 26% of its gap.", "Where V has a partly filled d or f shell, its levels are less sure, since r²SCAN misplaces such a shell.", "At a charge of +2, where it isn't stable, the last carriers may be the band's own, which only so small a cell holds near the defect. The level (+1/0) lies inside r²SCAN's own valence band, and would leave the gap if it moved with that edge to HSE06's. The level (+1/0) lies so near the valence-band top that the charge +1 may not be stable.", "The chemical potentials rest on energies at 0 K in r²SCAN+rVV10, by our DFT code, of the elements, the host and any competing phases, each relaxed within its symmetry and searched for lower magnetic states in small cells. Those phases were picked from lists of known and predicted crystals by earlier calculations and learned potentials' estimates, so one may have been missed. Unmeasured cells that seem to be only the host with a little of the guest weren't counted.", "The potentials depend on a compound of which our lists have no measured structure. If it isn't really so stable, the defect would usually cost less."], "on HSE06": ["Our DFT code then relaxed the perfect cell and five of the defect's structures in HSE06, on the same lattice but without dispersion forces. The perfect cell's atoms moved by up to 0.03 Å, which gained 0.04 eV, and the defect's structures were given the same moves beforehand. The valence-band top and the gap of 0.84 eV are HSE06's by our DFT code for the crystal's own cell, whose atoms were relaxed likewise, but on a k-mesh and with its symmetry kept. That widened the gap by 0.03 eV.", "At each structure's end our DFT code searched for a lower electronic state, with the net spin free. The atoms were held in that search, so it can miss a state that is lower only once they have moved. At a charge of +2 it found a state 0.05 eV lower, with a net moment of 0.0 μB, which isn't counted, since a carrier is in a band or a wide orbital there, which gains too much by exchange with itself in so small a cell.", "With r²SCAN+rVV10, VASP also relaxed the states that are stable or nearly so in a larger supercell, of 95 atoms whose images lie 14.3 Å apart, and corrected them likewise. That changed their energies by +0.33 eV at +2, +0.22 eV at +1, +0.14 eV at 0 and +0.09 eV at −1. In that cell they and the perfect crystal were last relaxed with four k-points in place of one, which by itself changed their energies by up to 0.24 eV. HSE06 wasn't run in that cell, and its energies at those charges are given the same changes. Any other charge takes the change of the nearest one that was repeated.", "As the Fermi level rises through the gap, the defect's charge goes from 0 to −1. (0/−1) lies 0.55 eV above the valence-band top and 0.29 eV below the conduction-band bottom. No positive state was found to be stable in the gap (though the crossing (+1/0) lies only 0.26 eV inside the valence band).", "Counting from the valence-band top, the study from r²SCAN+rVV10's energies, in HSE06's gap of 0.81 eV on r²SCAN's structure, has (+1/0) at 0.10 eV; (0/−1) at 0.62 eV.", "At a charge of 0, with two unpaired electrons and 93% of the atoms' spin on one V, it has 6 Se at 2.60 to 2.68 Å, where Bi had 6 Se at 2.84 to 3.07 Å, and lies 0.3 Å off the site. At a charge of −1, with three unpaired electrons and 91% of the atoms' spin on one V, it has 6 Se at 2.68 to 2.78 Å, where Bi had 6 Se at 2.84 to 3.07 Å.", "The defect's own relaxation in HSE06 gained 0.04 eV at +2, 0.03 eV at +1, 0.03 eV at 0 and 0.02 eV at −1.", "At a charge of −1 the defect can capture a hole from the valence-band top, which frees 0.55 eV. The atoms then move, by 2.5 amu^½ Å in mass-weighted distance, and give 0.29 eV to phonons, so the emission peaks at 0.26 eV. Of that relaxation, 0.09 eV is the correction for the cell's size, mostly for the ions' polarisation beyond it. The motion and its forces are only those within the cell. By the forces that set off that motion, the phonons' mean energy is 18 meV, and so the Huang–Rhys factor is 16. That makes the band 0.17 eV wide at half its height in the cold, and 0.30 eV at 300 K. The two states' parabolas cross 0.06 eV up, which is the classical barrier to capture without light. Any error in HSE06's gap passes into these energies. Stiff modes rule the phonons' mean energy, so the Huang–Rhys factor is a lower bound. This isn't the light of a transition within V's own d or f shells, which wasn't calculated. By these energies so much of what the capture frees goes to phonons that it would hardly give light, so its peak and width are only for information. This hybrid's light, as it's calculated here, wasn't checked against measurement.", "Where V has a partly filled d or f shell, its levels are less sure, since its starting structures and spins come from semilocal functionals, and a hybrid too can misplace such a shell."], "on DD-RSH-CAM": ["Our DFT code then relaxed the perfect cell and five of the defect's structures in DD-RSH-CAM, on the same lattice but without dispersion forces. The perfect cell's atoms moved by up to 0.01 Å, which gained 0.01 eV, and the defect's structures were given the same moves beforehand. The valence-band top and the gap of 0.75 eV are DD-RSH-CAM's by our DFT code for the crystal's own cell, whose atoms were relaxed likewise, but on a k-mesh and with its symmetry kept. That widened the gap by 0.02 eV. DD-RSH-CAM's share of exact exchange falls from 100% at short range to 6% at long range, which is the inverse of the crystal's electronic permittivity, and is half way between at 0.4 Å.", "At each structure's end our DFT code searched for a lower electronic state, with the net spin free. The atoms were held in that search, so it can miss a state that is lower only once they have moved. At a charge of +2 it found a state 0.47 eV lower, with a net moment of 0.0 μB, which isn't counted, since a carrier is in a band or a wide orbital there, which gains too much by exchange with itself in so small a cell.", "With r²SCAN+rVV10, VASP also relaxed the states that are stable or nearly so in a larger supercell, of 95 atoms whose images lie 14.3 Å apart, and corrected them likewise. That changed their energies by +0.33 eV at +2, +0.22 eV at +1, +0.14 eV at 0 and +0.09 eV at −1. In that cell they and the perfect crystal were last relaxed with four k-points in place of one, which by itself changed their energies by up to 0.24 eV. DD-RSH-CAM wasn't run in that cell, and its energies at those charges are given the same changes. Any other charge takes the change of the nearest one that was repeated.", "As the Fermi level rises through the gap, the defect's charge goes from 0 to −1. (0/−1) lies 0.28 eV above the valence-band top and 0.46 eV below the conduction-band bottom. No positive state was found to be stable in the gap.", "Counting from the valence-band top, the study from r²SCAN+rVV10's energies, in HSE06's gap of 0.8 eV, has (+1/0) at 0.10 eV; (0/−1) at 0.62 eV. That puts (+1/0) 0.71 eV and (0/−1) 0.19 eV below HSE06's conduction-band bottom.", "At a charge of 0, with two unpaired electrons and 94% of the atoms' spin on one V, it has 6 Se at 2.62 to 2.69 Å, where Bi had 6 Se at 2.85 to 3.08 Å, and lies 0.3 Å off the site. At a charge of −1, with three unpaired electrons and 92% of the atoms' spin on one V, it has 6 Se at 2.71 to 2.80 Å, where Bi had 6 Se at 2.85 to 3.08 Å.", "In DD-RSH-CAM some of the charge is in a band at a charge of +1, so that state is left out.", "The defect's own relaxation in DD-RSH-CAM gained 0.05 eV at +2, 0.03 eV at 0 and 0.03 eV at −1.", "At a charge of 0 the defect can capture an electron from the conduction-band bottom, which frees 0.46 eV. The atoms then move, by 2.7 amu^½ Å in mass-weighted distance, and give 0.32 eV to phonons, so the emission peaks at 0.14 eV. Of that relaxation, 0.10 eV is the correction for the cell's size, mostly for the ions' polarisation beyond it. The motion and its forces are only those within the cell. By the forces that set off that motion, the phonons' mean energy is 18 meV, and so the Huang–Rhys factor is 18. That makes the band 0.18 eV wide at half its height in the cold, and 0.31 eV at 300 K. The two states' parabolas cross 0.02 eV up, which is the classical barrier to capture without light. Any error in DD-RSH-CAM's gap passes into these energies. Stiff modes rule the phonons' mean energy, so the Huang–Rhys factor is a lower bound. This isn't the light of a transition within V's own d or f shells, which wasn't calculated. By these energies so much of what the capture frees goes to phonons that it would hardly give light, so its peak and width are only for information. This hybrid's light, as it's calculated here, wasn't checked against measurement.", "Where V has a partly filled d or f shell, its levels are less sure, since its starting structures and spins come from semilocal functionals, and a hybrid too can misplace such a shell."]}, "run_times": ["HSE06 single point, with a search for lower states, in our DFT code, 2 runs (50 atoms): 304 to 786 s each on 8 vCPUs (AMD EPYC).", "HSE06 relaxation, with a search for lower states, in our DFT code, 6 runs (50 atoms): 619 to 1,934 s each on 8 vCPUs (AMD EPYC, Intel Xeon).", "HSE06 band edges of the host in our DFT code, 2 runs (5 atoms): 11 to 29 s each on 16 vCPUs (AMD EPYC, Intel Xeon).", "HSE06 relaxation of the host's own cell in our DFT code (5 atoms): 45 s on 8 vCPUs (Intel Xeon).", "DD-RSH-CAM single point, with a search for lower states, in our DFT code, 2 runs (50 atoms): 331 to 423 s each on 8 vCPUs (AMD EPYC).", "DD-RSH-CAM relaxation, with a search for lower states, in our DFT code, 6 runs (50 atoms): 327 to 4,110 s each on 8 vCPUs (AMD EPYC, Intel Xeon).", "DD-RSH-CAM band edges of the host in our DFT code, 2 runs (5 atoms): 11 to 12 s each on 16 vCPUs (AMD EPYC).", "DD-RSH-CAM relaxation of the host's own cell in our DFT code (5 atoms): 32 s on 8 vCPUs (AMD EPYC).", "HSE06 single point of a reference in our DFT code, 2 runs (1 to 2 atoms): 14 to 48 s each on 8 vCPUs (AMD EPYC, Intel Xeon).", "r²SCAN+rVV10 single point, with a search for lower states, in our DFT code, 4 runs (50 atoms): 69 to 255 s each on 8 vCPUs (AMD EPYC, Intel Xeon).", "r²SCAN+rVV10 single point of a reference in our DFT code, 2 runs (1 to 2 atoms): 3 to 14 s each on 8 vCPUs (AMD EPYC, Intel Xeon)."]}